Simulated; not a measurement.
{"formula": "SrAl2SiO6", "space_group": "C2/c", "property": "band gap", "method": {"name": "HSE06, without phonons or spin–orbit coupling, but for the values that name the coupling", "program": "dft", "known_error": "In our tests on crystals other than halides to which it gave 4 to 6 eV, HSE06 missed 14 measured band gaps by 0.4 eV on average, nearly always too narrow, and 28 edges of absorption by as much, either way."}, "notes": ["Coordinates of k are in the reciprocal axes of the conventional cell."], "values": {"band_gap_eV": 5.67, "gap_type": "indirect", "valence_top_at": "zone-boundary point k = (1, 0, 0)", "conduction_bottom_at": "Γ", "least_direct_gap_eV": 5.81, "least_direct_gap_at": "Γ", "band_gap_with_spin_orbit_eV": 5.67}, "structure": {"cell": {"a": 10.751, "b": 9.126, "c": 6.198, "beta": 120.54}, "sites": [["Sr", "4e", 0, 0.1914, 0.25], ["Al", "8f", 0.2052, 0.4381, 0.1549], ["Si", "4e", 0, 0.809, 0.25], ["O", "8f", 0.0997, 0.2836, 0.0001], ["O", "8f", 0.1047, 0.0913, 0.6925], ["O", "8f", 0.1773, 0.4396, 0.4146]], "relaxed_in": "r²SCAN", "starting_structure": "a calculated one from the Alexandria database"}, "ground_state": {"method": "r²SCAN", "program": "dft", "energy_above_hull_meV_per_atom": 72, "band_gap_eV": 4.6, "magnetic_order": "none"}, "notes_on_the_results": {"notes": ["Spin–orbit coupling doesn't change the gap in r²SCAN on this structure, and so is taken not to change HSE06's."]}, "run_times": {"this_property": ["HSE06 single point with band energies (20 atoms, 3×3×3 k-mesh, bands at 5 k-points): 17 s on 16 vCPUs (AMD EPYC).", "r²SCAN+SOC single point with band energies (20 atoms, 36 k-points, with a search for the band edges over many further k-points): 12 s on 16 vCPUs (AMD EPYC).", "Together these used 7.7 vCPU-minutes.", "Of these, the runs added for a study of the band edges with spin–orbit coupling (methods run: r²SCAN+SOC) used 3.2 vCPU-minutes.", "A calculation may also rest on runs that weren't added for it."]}}